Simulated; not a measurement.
{"formula": "YRu2Si2", "space_group": "I4/mmm", "property": "orbital make-up of the electronic states", "method": {"name": "r²SCAN, with Löwdin's projections of the states", "program": "our DFT code", "known_error": "In our tests on 61 crystals, our DFT code and VASP agreed within 0.05 eV on a centre and 1 point on a share nine times in ten, but another choice of orbitals often changes a share by 10 to 60% of itself, and typically moves a centre by 0.1 eV, or by 0.3 for an early metal's d and 0.7 for a metal's p."}, "notes": ["Our DFT code projects the states on free atoms' orbitals, made orthogonal by Löwdin's method, and our own script averages over energy, so counts and shares are approximate.", "A shell's centre is the mean energy of the middle 80% of its filled states, over all its element's atoms, and its marks are the means around their 10% and 90% points. Its count includes its share of the bonds, so a formally empty shell has one too.", "Energies are from the Fermi level, and states are counted down to −12 eV, or −17 for Y 4d and Si 3p. A shell may have gaps between its marks, so its centre is a mean and needn't be a level. Weight in a distant band can pull a mark far out, and the centre too.", "Densities of states are of both spins, and are converged to about 5%, except beside narrow peaks and in dips. Those at the Fermi level are averaged over about 0.1 eV, so beside a steep edge they take in its tail.", "The rest of the states lies in shells that aren't named, such as most elements' outer s, or in no orbital, as between the atoms. Most metals' empty p shells aren't projected on, so their neighbours' counts and shares take in part of that weight.", "The d shell of Y is wide enough to take in part of the neighbours' states, so its weight in the filled states and at the Fermi level can be too high."], "values": {"filled_shells": {"Y 4d": {"electrons_per_atom": 1.9, "centre_eV": -2.73, "lower_mark_eV": -7.5, "upper_mark_eV": -0.3}, "Ru 4d": {"electrons_per_atom": 7.6, "centre_eV": -2.48, "lower_mark_eV": -5.0, "upper_mark_eV": -0.8}, "Si 3p": {"electrons_per_atom": 2.8, "centre_eV": -3.56, "lower_mark_eV": -5.9, "upper_mark_eV": -1.2}}, "states_at_the_fermi_level_per_eV_per_atom": 0.42, "mean_states_per_eV_per_atom_in_ranges_from_the_fermi_level": {"−1.5 to 0 eV": 0.79, "−0.3 to 0 eV": 0.54, "0 to 0.3 eV": 0.38, "0 to 1.5 eV": 0.33}, "shares_at_the_fermi_level_percent": {"Ru 4d": 46, "Y 4d": 26, "Si 3p": 17, "the rest": 12}, "states_at_the_fermi_level_per_eV_per_atom_of_its_element": {"Y 4d": 0.54, "Ru 4d": 0.48, "Si 3p": 0.17}}, "structure": {"cell": {"a": 4.166, "c": 9.534}, "sites": [["Y", "2a", 0, 0, 0], ["Ru", "4d", 0, 0.5, 0.25], ["Si", "4e", 0, 0, 0.3671]], "relaxed_in": "r²SCAN", "starting_structure": "a calculated one from the Materials Project"}, "ground_state": {"method": "r²SCAN", "program": "our DFT code", "energy_above_hull_meV_per_atom": 0, "magnetic_order": "none"}, "notes_on_the_results": {"notes": ["Within 1.5 eV of the Fermi level the density of states, per eV and atom and averaged over about 0.1 eV, is highest (1.19) at the lower end of that range. Within 1.5 eV of the Fermi level it is lowest (0.28) at +0.85 eV."]}, "run_times": {"this_property": ["Our DFT code, r²SCAN single point with density of states (5 atoms, 9×9×9 k-mesh, 17×17×17 k-mesh for the density of states): 32 s on 4 vCPUs (Intel Xeon)."]}}